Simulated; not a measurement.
{"formula": "YbIrO3", "space_group": "Cmcm", "property": "relaxed structure and formation energy", "method": {"name": "r²SCAN", "program": "our DFT code", "known_error": "On oxides and halides in our tests, it missed measured formation enthalpies by 0.07 eV per atom and volumes by 1% on average. Its competing phases and elements may have used any of our builds. Put on one zero, their energies agreed within 0.13 meV per atom in nine of ten, but about one magnetic run in fifty ended in another state."}, "notes": ["A learned potential took the relaxation's first steps, and DFT finished it. No distortion of lower symmetry was looked for, except any that an order of spins or orbitals brings, so the crystal may be unstable against one.", "The values with spin–orbit coupling rest on a further run, with no atom moved and the spins started along c. All the others leave it out. In our tests on six compounds, our DFT code and VASP differed by 0.01 eV per atom on average in the coupling's effect on the formation energy.", "The hull is built from a list of measured and predicted phases of these elements, in the same method. Most of those were relaxed by a learned potential and then loosely by DFT, which in a few left the potential's cell as it was.", "In our tests the cohesive energies of 22 transition metals missed by 0.4 eV per atom on average, and a compound carries its elements' errors in proportion.", "The states at the Fermi level are averaged over about 0.1 eV.", "A label such as O1 counts that element's sites, in the structure's order.", "The formation energy is relative to fcc Yb, fcc Ir and O₂ molecules.", "r²SCAN binds trivalent Yb too weakly, by about 0.6 eV for each Yb atom beyond its usual error, and divalent YbCl₂ by 0.4, in our tests against measurement. It also puts Yb's filled 4f levels too high, which narrows the gap of a compound of divalent Yb or closes it.", "r²SCAN can give a metal moments that are too large, or that the real one lacks, and can choose the wrong order."], "caution": "Some of these results are doubtful; see the notes after them.", "values": {"formation_energy_eV_per_atom": -2.088, "energy_above_hull_meV_per_atom": 93, "cohesive_energy_eV_per_atom": 5.62, "band_gap_eV": 0.0, "states_at_fermi_level_per_eV_per_atom": 0.84, "unenhanced_sommerfeld_coefficient_mJ_per_K2_per_mol_of_atoms": 1.98, "density_g_per_cm3": 12.29, "volume_Å3_per_atom": 11.17, "magnetic_order": "ferromagnetic", "kind_of_order_is_decided_in_this_method": true, "net_moment_μB_per_formula_unit": 1.0, "formation_energy_with_spin_orbit_eV_per_atom": -2.128, "band_gap_with_spin_orbit_eV": 0.0, "states_at_fermi_level_with_spin_orbit_per_eV_per_atom": 0.82, "dimensions_of_bonding": 3, "is_polar": false, "nearest_neighbours_Å": {"Ir–O": 2.01, "Yb–O": 2.23}, "neighbours": {"Yb": "8 O (2 at 2.23, 4 at 2.43 and 2 at 2.45 Å) and 2 Ir at 2.97 Å [1 more O at 3.25 Å]", "Ir": "6 O (2 at 2.01 and 4 at 2.08 Å) and 2 Yb at 2.97 Å [IrO₆ octahedron, angles 79 to 101°]", "O1": "2 Ir at 2.01 Å (127° apart) and 2 Yb at 2.23 Å", "O2": "2 Ir at 2.08 Å (101° apart) and 3 Yb (2 at 2.43 and 1 at 2.45 Å)"}, "shortest_distances_of_other_pairs_Å": {"Yb–Yb": 3.22, "Ir–Ir": 3.22}, "lowest_mixture_of_other_formulas": [{"formula": "Yb2Ir2O7", "space_group": "Fd-3m", "share_of_atoms": 0.825, "formation_energy_eV_per_atom": -2.118, "structure_is_by_analogy": true}, {"formula": "Yb2O3", "space_group": "Ia-3", "share_of_atoms": 0.125, "formation_energy_eV_per_atom": -3.469, "structure_is_from": "the Materials Project"}, {"formula": "Ir", "share_of_atoms": 0.05}], "energy_above_that_mixture_meV_per_atom": 93}, "structure": {"cell": {"a": 3.224, "b": 9.595, "c": 7.219}, "sites": [["Yb", "4c", 0, 0.2462, 0.25], ["Ir", "4a", 0, 0, 0], ["O", "4c", 0, 0.907, 0.25], ["O", "8f", 0, 0.3673, 0.5485]], "relaxed_in": "r²SCAN", "before_relaxation": {"source": "a calculated one from the Open Quantum Materials Database", "space_group": "Cmcm", "cell": {"a": 3.171, "b": 9.542, "c": 7.239}, "sites": [["Yb", "4c", 0, 0.2466, 0.25], ["Ir", "4a", 0, 0, 0], ["O", "4c", 0, 0.919, 0.25], ["O", "8f", 0, 0.3696, 0.5516]]}}, "notes_on_the_results": {"notes": ["Through its 8 O, Yb shares faces with 2 Yb, edges with 4 Yb and 6 Ir, and corners with 4 Ir. Through its 6 O, Ir shares edges with 6 Yb and 2 Ir, and corners with 4 Yb and 2 Ir (Ir–O–Ir 127°).", "Another structure of this formula, one built by analogy with a form of YbCoO₃, in space group Pnma, is level with the crystal, and its volume is about 2% larger.", "The relaxed crystal is itself among the listed phases, one built by analogy with a form of CaIrO₃.", "With an open 4f shell on Yb, the crystal may really have a gap: in our tests r²SCAN left none in NaYbS₂, to which HSE06 gave 2.2 eV."]}, "run_times": {"relaxation_and_ground_state": ["The learned potential PET-MAD, first guess at the structure, which DFT may not use (10 atoms): 18 s on 4 vCPUs (Intel Xeon).", "Our DFT code, r²SCAN single point, 8 runs (10 atoms): from 11 s (240 k-points, light settings) to 55 s (240 k-points, spin-polarised, light settings) on 4 vCPUs (Intel Xeon), summing to 3.8 min.", "Our DFT code, r²SCAN single point, 9 runs (spin-polarised): from 7 s (10 atoms, 800 k-points) to 2.6 min (20 atoms, 400 k-points) on 16 vCPUs, summing to 5.0 min.", "Our DFT code, r²SCAN relaxation, 5 runs (spin-polarised): from 10 s (10 atoms, 324 k-points, 2 steps) to 3.0 min (20 atoms, 400 k-points, 8 steps) on 16 vCPUs (Intel Xeon), summing to 4.5 min.", "Our DFT code, r²SCAN relaxation, 2 runs (10 atoms, spin-polarised): 2.6 min (324 k-points, 6 steps) and 5.0 min (800 k-points, 2 steps) on 16 vCPUs.", "Our DFT code, r²SCAN single point (10 atoms, 800 k-points, spin-polarised): 5.7 min on 16 vCPUs (Intel Xeon).", "Our DFT code, r²SCAN single point with band energies, 2 runs (10 atoms, 800 k-points, bands at 318 k-points, spin-polarised): 32 to 36 s each on 16 vCPUs (Intel Xeon).", "Our DFT code, r²SCAN single point with band energies, 3 runs (10 atoms, 800 k-points, spin-polarised): from 55 s (bands at 318 k-points) to 1.8 min (bands at 31 k-points) on 16 vCPUs, summing to 4.5 min.", "Our DFT code, r²SCAN single point with density of states (10 atoms, 162 k-points, 1,296-point k-mesh for the density of states, spin-polarised): 30 s on 16 vCPUs (Intel Xeon).", "Our DFT code, r²SCAN+SOC single point with density of states (10 atoms, 162 k-points, 1,296-point k-mesh for the density of states): 51 s on 16 vCPUs (Intel Xeon).", "Together these used 8.2 vCPU-hours."]}}